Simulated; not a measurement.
{"formula": "YSc3(BO3)4", "space_group": "P-1", "property": "band gap under pressure", "method": {"name": "r²SCAN, from cells of slightly less and more volume with the shape and atoms relaxed, at 0 K", "program": "dft", "known_error": "In our tests of r²SCAN on nine mostly stiff crystals without moments, the gap's dE/d ln V was on average 1.0 eV from the measured one and its dE/dP 7 meV per GPa, though a soft crystal's error per GPa can be many times that."}, "notes": ["The remaining notes are on the crystal's structure and ground state.", "The gap in r²SCAN is typically 20 to 30% too narrow, by our tests."], "values": {"gap_slope_with_pressure_meV_per_GPa": 29.1, "gap_slope_with_log_volume_eV": -4.71, "least_direct_gap_slope_with_log_volume_eV": null, "hydrostatic_bulk_modulus_GPa": 162}, "structure": {"cell": {"a": 4.812, "b": 5.901, "c": 7.639, "alpha": 105.11, "beta": 90.13, "gamma": 90.04}, "sites": [["Y", "1a", 0, 0, 0], ["Sc", "1b", 0, 0, 0.5], ["Sc", "1e", 0.5, 0.5, 0], ["Sc", "1h", 0.5, 0.5, 0.5], ["B", "2i", 0.0025, 0.4933, 0.7461], ["B", "2i", 0.4973, 0.9966, 0.2588], ["O", "2i", 0.1436, 0.3534, 0.6007], ["O", "2i", 0.1512, 0.6267, 0.8909], ["O", "2i", 0.2124, 0.997, 0.2637], ["O", "2i", 0.2847, 0.4955, 0.2509], ["O", "2i", 0.3513, 0.8536, 0.6061], ["O", "2i", 0.3721, 0.1506, 0.8874]], "relaxed_in": "r²SCAN", "starting_structure": "a guess, made by putting other elements into another crystal's structure, and relaxing or resizing it with learned potentials"}, "ground_state": {"method": "r²SCAN", "program": "dft", "energy_above_hull_meV_per_atom": 14, "band_gap_eV": 4.78, "magnetic_order": "none"}, "notes_on_the_results": {"notes": ["With 2% less and more volume (steps of 0.02 in ln V), and the shape and atoms relaxed, the pressure changes by +3.37 and −3.10 GPa, which is a bulk modulus of 162 GPa. Each 1% of volume changes a by 0.21%, b by 0.50% and c by 0.38%, and the angles too.", "The r²SCAN gap changes by +92 meV when squeezed and by −96 meV when stretched, so dE/d ln V is −4.71 eV and dE/dP is 29.1 meV per GPa.", "The least direct gap is given no slope, since the cell folds the bands of a smaller one."]}, "run_times": {"this_property": ["r²SCAN relaxation in a fixed cell, 9 runs (20 atoms, 192 k-points): from 20 s (2 steps) to 34 s (4 steps) on 16 vCPUs (AMD EPYC), summing to 3.9 min.", "r²SCAN single point with band energies, 3 runs (20 atoms, 48 k-points, bands at 94 k-points): 8 to 12 s each on 16 vCPUs (AMD EPYC), summing to 30 s.", "Together these used 70 vCPU-minutes."]}}